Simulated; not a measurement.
{"formula": "Cu2AlBSe4", "space_group": "I-4", "property": "point defect", "of": {"defect": "Al vacancy"}, "method": {"name": "HSE06 supercell at one k-point, with the atoms held where r²SCAN left them after a search in PBEsol, and corrected for its size", "program": "VASP 6.6.1, with our DFT code for the band gap and the permittivities, and pydefect 0.10.1 for the correction"}, "notes": ["At a charge of −1 or above, the vacancy's holes can bond the anions around it in many ways. So further starting structures brought those anions together, or moved one towards the empty site. The most promising new structures, if any, were also relaxed in r²SCAN, and count where it finds them clearly lower. A still lower one isn't ruled out.", "Each charge's spin was chosen at a k-point that splits degenerate levels, and in PBEsol unless another came close there, so a higher one may be the true one.", "The remaining notes are on the crystal's structure and ground state.", "r²SCAN puts Cu's and Ag's filled d levels too high, so such a compound's gap is typically 0.6 to 1.1 eV too narrow, and can close."], "caution": "Some of these results are doubtful; see the notes after them.", "structure": {"cell": {"a": 5.424, "c": 10.442}, "sites": [["Cu", "2a", 0, 0, 0], ["Cu", "2c", 0, 0.5, 0.25], ["Al", "2b", 0, 0, 0.5], ["B", "2d", 0, 0.5, 0.75], ["Se", "8g", 0.222, 0.2754, 0.8645]], "relaxed_in": "r²SCAN", "starting_structure": "a calculated one from the Open Quantum Materials Database"}, "values": {"host_band_gap_eV": 2.64, "stable_charges": [0, -1, -2, -3], "further_charges_may_be_stable": true, "transition_levels": [{"charges": "0/-1", "above_valence_band_eV": null, "below_conduction_band_eV": null}, {"charges": "-1/-2", "above_valence_band_eV": 0.94, "below_conduction_band_eV": 1.7}, {"charges": "-2/-3", "above_valence_band_eV": 1.46, "below_conduction_band_eV": 1.17}]}, "ground_state": {"method": "r²SCAN", "program": "our DFT code", "energy_above_hull_meV_per_atom": 35, "magnetic_order": "none"}, "notes_on_the_results": {"notes": ["Charges from +1 to −3 were calculated, in a supercell of 48 atoms whose images lie 10.0 Å apart. There, at one mean-value k-point, away from Γ, VASP relaxed 23 defect structures with PBEsol, and then, with r²SCAN, the best at each charge that the defect held. A relaxation stops, often at its first step in the second functional, once it is predicted to gain under 4 meV more in the first or 8 meV in the second, and that gain is counted. One that runs out of steps may have up to 50 meV left. The size correction (after Kumagai and Oba) uses a static permittivity of 9.5.", "VASP then ran HSE06 on five of the defect's structures and on the perfect cell, with the atoms held. Those are the states that were stable in r²SCAN or might become so, and the hybrid hasn't tested any other charge. The valence-band top is the perfect cell's highest level, moved by r²SCAN's step from its k-point to the true top, and the gap of 2.6 eV is HSE06's by our DFT code.", "A carrier is widely spread in the hybrid. In so small a cell its exchange with itself and the size correction then make its level too deep, so that isn't settled. In our tests such acceptors came out 0.15 to 0.35 eV deeper than measured.", "As the Fermi level rises through the gap, the defect's charge goes from 0 to −1, then −2, then −3. (0/−1) isn't settled, and came out 0.43 eV above the valence-band top and 2.21 eV below the conduction-band bottom. (−1/−2) lies 0.94 eV above the valence-band top and 1.70 eV below the conduction-band bottom. (−2/−3) lies 1.46 eV above the valence-band top and 1.17 eV below the conduction-band bottom. No positive state was found to be stable in the gap.", "Counting from the valence-band top, the study from r²SCAN's energies, in the same gap, has (0/−1) not settled; (−1/−2) at 1.18 eV; (−2/−3) at 1.71 eV. Not all of that study's levels are settled.", "At a charge of −3, its 4 nearest Se (at first 2.40 Å away) move about 0.15 Å inwards. At a charge of −2, with one unpaired electron and 35% of the atoms' spin on two Se, its 4 nearest Se (at first 2.40 Å away) move about 0.1 Å inwards. At a charge of −1, with two unpaired electrons and 46% of the atoms' spin on four Se and one Cu, its 4 nearest Se (at first 2.40 Å away) move about 0.1 Å inwards. At a charge of 0, with one unpaired electron and 61% of the atoms' spin on three Se and three Cu, its 4 nearest Se (at first 2.40 Å away) move about 0.1 Å inwards.", "At a charge of 0 a carrier has a wide orbital, which in so small a cell gains up to 0.14 eV too much by exchange with itself, so it may be bound that much less.", "The study in r²SCAN has these doubts, which the hybrid hasn't tested. With the Fermi level at the conduction-band bottom, Cu on Al's site and a distant vacancy of Cu together cost 1.5 eV less, so there this vacancy may turn into such a pair.", "HSE06 often makes so wide a gap too narrow, by a few tenths of an eV or, in the widest, by over 2 eV, so levels may lie further from one edge or both than is given, and one just inside the true gap may be missed."], "on_the_method": {"known_error": "This sort of defect wasn't checked systematically, but donors' levels deeper than 0.1 eV were 0.3 eV from measured ones on average, and anion vacancies' 0.5 eV."}}, "run_times": {"this_property": ["Our DFT code, r²SCAN single point (8 atoms, 75 k-points): 7 s on 4 vCPUs (AMD EPYC).", "Our DFT code, HSE06 single point with band energies (8 atoms, 75 k-points, bands at 3 k-points): 53 s on 16 vCPUs (AMD EPYC).", "Our DFT code, r²SCAN single point with band energies (8 atoms, 128 k-points, bands at 4 k-points): 8 s on 4 vCPUs (AMD EPYC).", "Our DFT code, r²SCAN DFPT Γ-point phonons, permittivity and Born charges with their ground state (8 atoms, 5×5×5 k-mesh, further k-points of its own for the field's response): 35 s on 16 vCPUs (AMD EPYC).", "pydefect, finite-size charge corrections, 33 runs: 2 to 4 s each on 4 vCPUs, summing to 80 s.", "Its runs, timed or not, include those on the perfect crystal, and the semilocal search for the defect's structures."]}}